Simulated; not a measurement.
{"formula": "SrRhAl9", "space_group": "P6_3/mmc", "property": "electric field gradients and quadrupole couplings", "method": {"name": "r²SCAN", "program": "dft", "known_error": "In our tests on 74 crystals, 83 quadrupole couplings of various elements lay typically 10% from the measured ones, and within 25% four times in five, though small ones can be far off."}, "notes": ["The gradients are for atoms at rest. Vzz is the tensor's principal value of largest size. A coupling is the size of eQVzz/h, for the isotope's tabulated quadrupole moment Q (Stone, IAEA, INDC(NDS)-0833, 2021). A site's number counts its element's sites in the structure's order."], "caution": "Some of these results are doubtful; see the notes after them.", "values": {"sites": {"Sr": {"Vzz_1e21_V_per_m2": -1.75, "asymmetry": 0.0, "isotope": "87Sr", "quadrupole_coupling_size_MHz": 12.9, "highest_NQR_line_MHz": 2.15}, "Rh": {"Vzz_1e21_V_per_m2": -0.9, "asymmetry": 0.0}, "Al1": {"Vzz_1e21_V_per_m2": 2.34, "asymmetry": 0.45, "Vzz_axis": "at right angles to c", "isotope": "27Al", "quadrupole_coupling_size_MHz": 8.29, "highest_NQR_line_MHz": 2.4}, "Al2": {"Vzz_1e21_V_per_m2": -1.56, "asymmetry": 0.78, "Vzz_axis": "towards a neighbouring Rh", "isotope": "27Al", "quadrupole_coupling_size_MHz": 5.52, "highest_NQR_line_MHz": 1.51}}}, "structure": {"cell": {"a": 7.553, "c": 8.232}, "sites": [["Sr", "2b", 0, 0, 0.25], ["Rh", "2c", "1/3", "2/3", 0.25], ["Al", "6h", 0.5264, 0.0528, 0.25], ["Al", "12k", 0.2091, 0.4182, 0.0123]], "relaxed_in": "r²SCAN", "starting_structure": "a guess, made by putting other elements into another crystal's structure, and relaxing or resizing it with learned potentials"}, "ground_state": {"method": "r²SCAN", "program": "dft", "energy_above_hull_meV_per_atom": 4, "magnetic_order": "none"}, "notes_on_the_results": {"notes": ["By Löwdin's projections, Al1's p orbital along the axis of Vzz holds 0.62 electrons, and the two across it 0.71 each on average; Al2's p orbital along the axis of Vzz holds 0.78 electrons, and the two across it 0.70 each on average. These counts move charge from anions to cations, so they compare only between sites with like neighbours, and to about 0.03 electron. In our tests an imbalance of under 0.2 electron followed the gradient poorly.", "At Sr and Rh, a coarser mesh of k-points may change the gradient by up to a quarter, or by 0.04 × 10²¹ V/m² where it is small."]}, "run_times": {"this_property": ["r²SCAN single point with electric field gradients, 2 runs (22 atoms): 7 s (294 k-points) and 10 s (648 k-points) on 16 vCPUs (AMD EPYC).", "r²SCAN single point (22 atoms, 294 k-points): 12 s on 16 vCPUs (AMD EPYC).", "Together these used 7.7 vCPU-minutes."]}}